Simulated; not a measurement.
{"formula": "Cu3MgScSe4", "space_group": "P-43m", "property": "Pockels effect", "method": {"name": "r²SCAN perturbation theory for χ⁽²⁾, the Raman tensors, the Born charges and the vibrations at Γ, in a clamped cell at 0 K and at low optical frequency", "program": "The DFT code, with our own scripts for combining those by Veithen, Gonze and Ghosez's formula", "known_error": "In our tests on ten bulk crystals with gaps over 1.5 eV in r²SCAN, a main entry was typically 16% from the measured one and 0.6 to 1.3 times it, but three or four times off against films of AlN and GaN, and other entries were rougher."}, "notes": ["r is in Voigt's notation, with x, y and z along a, b and c. Symmetry gives the entries that aren't listed, and all change sign in the inverted crystal.", "Each largest value is over all polarisations of the light and directions of the field. The field's sense, which isn't given, is the one that makes r positive, and its parts' signs follow that.", "A field E changes the refractive index n by −n³rE/2.", "Copper's filled 3d levels lie too high in r²SCAN, which often makes the gap far too narrow, so the electrons' response may be several times too large.", "A direction in square brackets is a lattice vector's.", "The remaining notes are on the crystal's structure and ground state.", "r²SCAN puts Cu's and Ag's filled d levels too high, so such a compound's gap is typically 0.6 to 1.1 eV too narrow, and can close."], "structure": {"cell": {"a": 5.816}, "sites": [["Cu", "3c", 0, 0.5, 0.5], ["Mg", "1a", 0, 0, 0], ["Sc", "1b", 0.5, 0.5, 0.5], ["Se", "4e", 0.252, 0.252, 0.252]], "relaxed_in": "r²SCAN", "starting_structure": "a calculated one from the Alexandria database"}, "values": {"largest_r_pm_per_V": 0.69, "largest_n3r_pm_per_V": 11.9, "largest_n3r_over_the_permittivity_along_the_field_pm_per_V": 1.28, "of_the_largest_r": {"light_polarised": "along [111]", "field": "along [111]", "electrons_part_pm_per_V": 1.18, "ions_part_pm_per_V": -0.49, "clamped_permittivity_along_the_field": 9.29, "vibrations_that_give_most": [{"frequency_cm-1": 141, "part_pm_per_V": -0.72, "kinetic_energy": "62% on Cu and 37% on Se"}, {"frequency_cm-1": 102, "part_pm_per_V": 0.34, "kinetic_energy": "51% on Se, 20% on Cu, 18% on Sc and 11% on Mg"}, {"frequency_cm-1": 112, "part_pm_per_V": -0.14, "kinetic_energy": "81% on Cu and 15% on Se"}]}, "r_pm_per_V": {"r41": 0.6}, "electrons_parts_pm_per_V": {"r41": 1.02}, "ions_parts_pm_per_V": {"r41": -0.42}, "refractive_index": 2.586}, "ground_state": {"method": "r²SCAN", "program": "dft", "energy_above_hull_meV_per_atom": 96, "magnetic_order": "none"}, "notes_on_the_results": {"notes": ["The electrons' response keeps r²SCAN's own gap, which is about 1.6 eV on its k-mesh, though a mesh can miss the band edges. The cell is clamped, as above its acoustic resonances, so the part that a piezoelectric strain adds is left out.", "The product n³r is largest for about the same light and field as r.", "The ratio of n³r to the clamped permittivity along the field is largest for about the same light and field as r."]}, "run_times": {"this_property": ["r²SCAN DFPT Raman tensors and χ⁽²⁾ with their ground state (9 atoms, 4×4×4 k-mesh, further k-points of its own for the field's response): 1.7 min on 16 vCPUs (Intel Xeon).", "r²SCAN DFPT Γ-point phonons, permittivity and Born charges with their ground state (9 atoms, 5×5×5 k-mesh, further k-points of its own for the field's response): 53 s on 16 vCPUs (Intel Xeon).", "Together these used 41 vCPU-minutes."]}}